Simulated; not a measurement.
{"formula": "BaRuPF", "space_group": "P4/nmm", "property": "relaxed structure and formation energy", "method": {"name": "r²SCAN", "program": "dft", "known_error": "On compounds other than oxides and halides in our tests, it missed measured formation enthalpies by 0.06 eV per atom and volumes by 1.6% on average. Its competing phases and elements may have used any of our builds. Put on one zero, their energies agreed within 0.13 meV per atom in nine of ten, but about one magnetic run in fifty ended in another state."}, "notes": ["A learned potential took the relaxation's first steps, and DFT finished it. No distortion of lower symmetry was looked for, except any that an order of spins or orbitals brings, so the crystal may be unstable against one.", "The hull is built from a list of measured and predicted phases of these elements, in the same method. Most of those were relaxed by a learned potential and then loosely by DFT, which in a few left the potential's cell as it was.", "In our tests the cohesive energies of 22 transition metals missed by 0.4 eV per atom on average, and a compound carries its elements' errors in proportion.", "The states at the Fermi level are averaged over about 0.1 eV.", "The formation energy is relative to bcc Ba, hcp Ru, black P (measured enthalpies usually start from red P or else from white P, which lies higher) and F₂ molecules.", "Our list of phases has no other structure of this formula, so none was compared."], "structure": {"origin_choice": 2, "cell": {"a": 4.081, "c": 9.38}, "sites": [["Ba", "2c", 0.25, 0.25, 0.3267], ["Ru", "2a", 0.75, 0.25, 0], ["P", "2c", 0.25, 0.25, 0.8789], ["F", "2b", 0.75, 0.25, 0.5]], "relaxed_in": "r²SCAN", "before_relaxation": {"source": "a calculated one from the Alexandria database", "space_group": "P4/nmm", "origin_choice": 2, "cell": {"a": 4.129, "c": 9.405}, "sites": [["Ba", "2c", 0.25, 0.25, 0.3249], ["Ru", "2a", 0.75, 0.25, 0], ["P", "2c", 0.25, 0.25, 0.8796], ["F", "2b", 0.75, 0.25, 0.5]]}}, "values": {"formation_energy_eV_per_atom": -2.235, "energy_above_hull_meV_per_atom": 10, "cohesive_energy_eV_per_atom": 5.38, "band_gap_eV": 0.0, "states_at_fermi_level_per_eV_per_atom": 0.18, "unenhanced_sommerfeld_coefficient_mJ_per_K2_per_mol_of_atoms": 0.43, "density_g_per_cm3": 6.13, "volume_Å3_per_atom": 19.52, "magnetic_order": "none", "dimensions_of_bonding": 3, "is_polar": false, "nearest_neighbours_Å": {"Ru–P": 2.34, "Ba–F": 2.61}, "neighbours": {"Ba": "4 F at 2.61 Å and 4 P at 3.47 Å [BaF₄P₄ square antiprism]", "Ru": "4 P at 2.34 Å and 4 Ru at 2.89 Å [RuP₄ tetrahedron, angles 104 to 122°]", "P": "4 Ru at 2.34 Å and 4 Ba at 3.47 Å", "F": "4 Ba at 2.61 Å"}, "shortest_distances_of_other_pairs_Å": {"Ba–Ru": 3.68}, "lowest_mixture_of_other_formulas": [{"formula": "BaRu2P2", "space_group": "I4/mmm", "share_of_atoms": 0.625, "formation_energy_eV_per_atom": -1.083, "structure_is_from": "the Materials Project"}, {"formula": "BaF2", "space_group": "Fm-3m", "share_of_atoms": 0.375, "formation_energy_eV_per_atom": -4.183, "structure_is_from": "the Materials Project"}], "energy_above_that_mixture_meV_per_atom": 10}, "notes_on_the_results": {"notes": ["Through its 4 P and 4 F, Ba shares faces with 4 Ba, edges with 4 Ba and 4 Ru, and corners with 4 Ba and 8 Ru. Through its 4 P, Ru shares edges with 4 Ba and 4 Ru, and corners with 8 Ba and 4 Ru (Ru–P–Ru 122°).", "No moments survive from a start with parallel spins.", "Its electrons could fill whole bands, but these overlap the next by at least 0.91 eV."]}, "run_times": {"relaxation_and_ground_state": ["The learned potential PET-MAD, first guess at the structure, which DFT may not use (8 atoms): 15 s on 4 vCPUs (AMD EPYC).", "r²SCAN single point, 4 runs (8 atoms): from 5 s (64 k-points, spin-polarised) to 10 s (576 k-points) on 4 vCPUs (AMD EPYC), summing to 31 s.", "r²SCAN relaxation (8 atoms, 256 k-points, 5 steps): 16 s on 4 vCPUs (AMD EPYC).", "r²SCAN single point with band energies (8 atoms, 294 k-points, bands at 148 k-points): 11 s on 4 vCPUs (AMD EPYC).", "Together these used 4.9 vCPU-minutes."]}}